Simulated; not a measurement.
{"material": "amorphous SiO₂/largely crystalline HfO₂ with an oxide layer of 75% Be and 25% Ca", "family": "dipole layers between amorphous silica and largely crystalline hafnia", "design": {"dopant": "Be", "codopant": "Ca", "share": 25}, "added_cations_1e14_per_cm2": {"Be": 5.44, "Ca": 1.81}, "method": "Learned potentials made this structure. NEP89 quenched the two films, and PET-MAD relaxed them, and then, with every mass set to 25 u, melted the middle of the stack at 5000 K, held it at 3200 K for 4.5 ps, cooled it to 1400 K in 9 ps and then to 100 K, and relaxed it. r²SCAN at 500 eV (PAW, Γ point, dipole correction) then relaxed it for up to 12 steps, towards 0.12 eV/Å. Atoms tagged 0 stayed where the potentials put them, and those tagged 2 moved as one body. The undoped stacks' and crystalline oxides' values were calculated beforehand in the DFT code, with the same PAW files. A threshold shift is the vacuum step of a blank, which is the same stack with a layer of HfO₂, less this stack's.", "check_against_measurements": "This method missed its check: for six elements, differences between mean shifts were 0.32 V off, where 0.25 was allowed and predicting no change gives 0.44. That supports a large change's direction, and not its size. The other quantities are unchecked. No measured shift was compared for Be. No measured shift was compared for Ca.", "limits": "There is no silicon channel, gate metal or fixed charge, and the layer was put at the interface by hand. The potentials have no explicit long-range electrostatics. PET-MAD's energies favour large dipoles more than r²SCAN's do, so it probably exaggerates differences between layers. The slab's free faces can set its gap. The melt's height is fixed by an assumed volume for each oxide, which the added thickness mostly repeats.", "note": "This is one small glass. Its step scatters from glass to glass by 0.6 to 1.2 V, depending on the layer, so only the mean of many is a prediction. A state's shares are as the DFT code divides it among the atoms, and another division would give other shares.", "zero_of_the_shifts": "The blank only adds HfO₂ to HfO₂, which should shift nothing, yet its vacuum step lies 0.26 ± 0.05 V from that of the stack with no layer, for an unknown cause. So the zero of these shifts is unsure by about that much, and those from the blank were mostly more negative than the measured ones. This layer's mean shift is negative from the blank and positive from the stack with no layer, so the calculation doesn't show which way it moves a threshold.", "threshold_shift_of_all_cells_V": {"mean": -0.222, "standard_error": 0.069, "cells": 128, "mean_from_the_stack_with_no_layer": 0.042}, "r2SCAN": {"vacuum_step_hafnia_less_silica_eV": -0.877, "slab_gap_eV": 4.523, "highest_filled_state_shares": {"O": 0.95, "Si": 0.0, "Hf": 0.05, "Be": 0.0, "Ca": 0.0}, "lowest_empty_state_shares": {"O": 0.4, "Si": 0.0, "Hf": 0.6, "Be": 0.0, "Ca": 0.0}, "threshold_shift_V": -0.767, "largest_force_left_eV_per_angstrom": 0.045, "dopants": {"Be": {"effective_coordination_number": 3.07, "oxygen_bond_angstrom": 1.57, "share_of_its_oxygens_on_Si": 0.5, "share_of_its_oxygens_on_Hf": 0.56}, "Ca": {"effective_coordination_number": 3.72, "oxygen_bond_angstrom": 2.287, "share_of_its_oxygens_on_Si": 0.88, "share_of_its_oxygens_on_Hf": 0.25}}, "Si_O_Si_bridges": 42, "oxygens_on_one_Si": 12, "O_O_bonds": 0}, "structure_from_the_learned_potentials": {"cell_angstrom": [10.5, 10.5, 28.0], "elements": "O O O O O O Si Si Si O O O Si O Si Si Si Si O O O O O Si O O O Si O O Si O O O Si O O O Si O O Si O O O O O Si Si O Si O O O O O Si O O Si O Si O Si Si Si O O Si O O O O Hf Hf O Hf Hf O O Hf O O O Hf O O O O O O O Hf O Hf O O O O O Hf Hf O O O Hf Hf Hf O Hf O Hf O O O Hf O Hf O O O O O Hf O O O O O Hf O O Hf O Hf O O O Hf O O Hf Hf O Be O O Ca Be O O O O O O Be Be Ca Be Be", "tags": "1100110000001101000110000111010110110110110000010000101110000101010101111222211212222121212221212122212221121111211212122121111222121111111122121111111111111111", "positions_angstrom": [[10.322, 5.206, 17.111], [3.382, 5.474, 10.806], [2.245, 6.961, 6.063], [9.739, 0.756, 5.276], [1.399, 1.002, 11.423], [7.142, 10.153, 10.227], [4.377, 3.445, 6.844], [8.325, 4.834, 6.625], [2.793, 5.748, 6.992], [3.972, 4.904, 6.212], [1.731, 2.239, 8.915], [9.006, 8.667, 5.604], [6.325, 9.426, 13.804], [2.952, 9.753, 12.346], [6.05, 4.673, 8.853], [7.761, 0.444, 11.509], [5.438, 9.182, 6.681], [8.047, 7.608, 6.401], [8.058, 1.578, 7.047], [3.018, 2.939, 11.08], [5.372, 8.887, 12.586], [2.16, 9.079, 7.814], [0.265, 2.458, 6.853], [9.608, 6.411, 8.636], [4.755, 3.789, 8.405], [7.024, 3.866, 9.835], [1.247, 5.947, 15.236], [0.233, 10.232, 11.318], [3.973, 8.956, 6.006], [8.325, 4.091, 12.061], [6.451, 1.424, 6.925], [9.351, 0.562, 11.193], [3.194, 4.421, 13.213], [10.213, 9.863, 7.484], [9.917, 3.748, 12.296], [0.284, 3.34, 10.924], [1.187, 9.284, 5.406], [5.588, 6.078, 9.514], [3.828, 4.207, 11.75], [9.506, 5.06, 7.738], [9.584, 6.182, 10.206], [10.281, 6.35, 15.927], [5.422, 9.258, 8.324], [1.712, 4.614, 7.463], [3.032, 2.526, 6.731], [6.487, 8.022, 6.274], [5.645, 2.652, 6.213], [4.057, 6.55, 9.764], [9.346, 2.083, 6.187], [3.34, 6.514, 8.304], [2.411, 8.58, 6.278], [6.914, 4.845, 7.472], [7.034, 1.882, 11.591], [8.411, 7.38, 8.01], [0.62, 9.446, 9.956], [0.151, 9.113, 12.454], [1.573, 2.447, 10.524], [0.404, 7.352, 8.407], [8.251, 6.157, 5.688], [1.647, 2.975, 7.486], [6.047, 0.08, 6.121], [4.208, 9.239, 11.52], [5.942, 1.275, 8.458], [6.965, 3.48, 11.394], [10.173, 9.781, 5.863], [5.787, 10.435, 9.373], [8.738, 3.546, 5.703], [4.617, 10.461, 10.495], [0.667, 8.96, 8.428], [5.451, 3.977, 11.855], [3.879, 7.943, 10.561], [5.617, 10.3, 14.962], [1.852, 6.924, 18.5], [2.011, 4.416, 21.191], [9.008, 4.409, 21.197], [0.259, 0.274, 20.9], [0.264, 6.999, 22.292], [7.249, 8.062, 18.525], [5.536, 9.393, 18.942], [7.262, 5.525, 20.912], [8.893, 0.355, 17.319], [7.262, 0.276, 20.906], [5.513, 5.855, 22.724], [0.243, 2.996, 20.708], [3.76, 1.746, 22.292], [8.932, 6.862, 18.535], [2.009, 0.606, 22.709], [3.845, 6.645, 17.017], [5.508, 3.044, 22.677], [1.583, 3.407, 14.844], [2.019, 8.299, 22.656], [3.778, 8.248, 20.704], [0.255, 1.747, 22.291], [10.267, 2.297, 16.789], [3.769, 7.001, 22.292], [9.115, 4.188, 19.122], [9.014, 8.296, 22.669], [3.872, 4.181, 17.048], [2.015, 5.859, 22.715], [2.002, 3.046, 22.658], [5.514, 9.661, 21.188], [0.151, 8.225, 18.527], [9.01, 0.601, 22.717], [3.763, 0.276, 20.898], [5.519, 8.297, 22.667], [7.253, 2.843, 18.561], [5.607, 0.159, 17.056], [5.514, 4.41, 21.2], [7.359, 9.508, 17.066], [3.811, 2.773, 18.495], [2.014, 1.707, 18.589], [5.566, 5.496, 17.504], [5.505, 0.601, 22.715], [8.922, 9.381, 19.047], [1.92, 4.204, 18.865], [7.258, 1.747, 22.299], [5.543, 6.831, 18.967], [9.01, 9.66, 21.19], [5.42, 1.608, 18.622], [9.017, 5.854, 22.721], [3.768, 2.997, 20.711], [1.79, 0.492, 15.387], [3.766, 5.523, 20.907], [2.2, 0.114, 17.393], [7.179, 8.179, 14.374], [3.198, 1.674, 13.646], [7.416, 4.53, 17.426], [9.001, 3.044, 22.675], [7.256, 2.994, 20.714], [2.012, 9.665, 21.184], [0.288, 10.075, 17.561], [0.26, 5.522, 20.906], [3.791, 8.033, 18.579], [2.112, 9.341, 19.074], [0.176, 2.922, 18.628], [3.812, 9.413, 17.104], [0.262, 5.008, 12.929], [6.762, 6.95, 16.714], [2.209, 5.459, 17.199], [5.467, 4.104, 19.074], [0.258, 8.246, 20.706], [7.266, 7.001, 22.299], [0.233, 1.746, 14.98], [7.268, 8.245, 20.709], [7.53, 7.112, 15.401], [9.385, 0.311, 15.315], [7.231, 1.57, 16.961], [9.378, 8.891, 14.293], [2.787, 3.138, 13.931], [7.547, 10.208, 12.942], [8.998, 1.678, 18.899], [8.952, 6.51, 15.046], [0.049, 7.837, 16.5], [3.836, 1.416, 16.559], [9.98, 2.489, 13.301], [1.242, 4.785, 14.159], [2.69, 0.712, 12.537], [0.582, 6.896, 11.514], [3.216, 1.113, 15.118], [8.894, 5.324, 18.03]]}, "structure_after_r2SCAN": {"cell_angstrom": [10.5, 10.5, 28.0], "elements": "O O O O O O Si Si Si O O O Si O Si Si Si Si O O O O O Si O O O Si O O Si O O O Si O O O Si O O Si O O O O O Si Si O Si O O O O O Si O O Si O Si O Si Si Si O O Si O O O O Hf Hf O Hf Hf O O Hf O O O Hf O O O O O O O Hf O Hf O O O O O Hf Hf O O O Hf Hf Hf O Hf O Hf O O O Hf O Hf O O O O O Hf O O O O O Hf O O Hf O Hf O O O Hf O O Hf Hf O Be O O Ca Be O O O O O O Be Be Ca Be Be", "tags": "1100110000001101000110000111010110110110110000010000101110000101010101111222211212222121212221212122212221121111211212122121111222121111111122121111111111111111", "positions_angstrom": [[10.128, 5.008, 16.9], [3.362, 5.484, 10.817], [2.245, 6.961, 6.063], [9.739, 0.756, 5.276], [1.347, 1.0, 11.413], [7.119, 10.145, 10.192], [4.377, 3.445, 6.844], [8.325, 4.834, 6.625], [2.793, 5.748, 6.992], [3.972, 4.904, 6.212], [1.731, 2.239, 8.915], [9.006, 8.667, 5.604], [6.251, 9.321, 13.68], [2.897, 9.725, 12.282], [6.05, 4.673, 8.853], [7.725, 0.423, 11.483], [5.438, 9.182, 6.681], [8.047, 7.608, 6.401], [8.058, 1.578, 7.047], [2.92, 2.964, 11.087], [5.322, 8.786, 12.447], [2.16, 9.079, 7.814], [0.265, 2.458, 6.853], [9.608, 6.411, 8.636], [4.755, 3.789, 8.405], [6.989, 3.817, 9.814], [1.084, 5.834, 15.067], [0.202, 10.208, 11.306], [3.973, 8.956, 6.006], [8.238, 4.145, 12.009], [6.451, 1.424, 6.925], [9.314, 0.513, 11.17], [3.148, 4.403, 13.225], [10.213, 9.863, 7.484], [9.822, 3.754, 12.172], [0.163, 3.292, 10.8], [1.187, 9.284, 5.406], [5.583, 6.067, 9.535], [3.773, 4.201, 11.755], [9.506, 5.06, 7.738], [9.586, 6.176, 10.2], [10.071, 6.142, 15.716], [5.422, 9.258, 8.324], [1.712, 4.614, 7.463], [3.032, 2.526, 6.731], [6.487, 8.022, 6.274], [5.645, 2.652, 6.213], [4.047, 6.537, 9.759], [9.346, 2.083, 6.187], [3.34, 6.514, 8.304], [2.411, 8.58, 6.278], [6.914, 4.845, 7.472], [7.015, 1.868, 11.586], [8.411, 7.38, 8.01], [0.627, 9.453, 9.942], [0.132, 9.063, 12.411], [1.5, 2.442, 10.508], [0.404, 7.352, 8.407], [8.251, 6.157, 5.688], [1.647, 2.975, 7.486], [6.047, 0.08, 6.121], [4.145, 9.225, 11.444], [5.942, 1.275, 8.458], [6.906, 3.46, 11.377], [10.173, 9.781, 5.863], [5.764, 10.441, 9.363], [8.738, 3.546, 5.703], [4.575, 10.476, 10.462], [0.667, 8.96, 8.428], [5.39, 3.944, 11.834], [3.791, 7.953, 10.476], [5.471, 10.172, 14.797], [1.642, 6.793, 18.228], [1.803, 4.254, 20.949], [8.8, 4.248, 20.955], [0.051, 0.112, 20.658], [0.056, 6.837, 22.051], [7.058, 7.903, 18.286], [5.334, 9.241, 18.699], [7.054, 5.363, 20.67], [8.708, 0.223, 17.103], [7.054, 0.114, 20.664], [5.305, 5.694, 22.482], [0.035, 2.834, 20.466], [3.552, 1.584, 22.05], [8.728, 6.694, 18.297], [1.801, 0.444, 22.468], [3.658, 6.5, 16.79], [5.3, 2.882, 22.435], [1.461, 3.3, 14.698], [1.811, 8.137, 22.414], [3.57, 8.086, 20.462], [0.047, 1.586, 22.05], [10.076, 2.165, 16.573], [3.561, 6.839, 22.05], [8.89, 4.043, 18.892], [8.807, 8.134, 22.428], [3.686, 4.028, 16.798], [1.807, 5.697, 22.474], [1.794, 2.884, 22.416], [5.306, 9.499, 20.946], [-0.054, 8.07, 18.287], [8.803, 0.439, 22.475], [3.556, 0.114, 20.656], [5.311, 8.136, 22.425], [7.065, 2.698, 18.335], [5.427, 0.012, 16.883], [5.306, 4.248, 20.958], [7.178, 9.368, 16.852], [3.622, 2.622, 18.265], [1.802, 1.573, 18.357], [5.371, 5.35, 17.267], [5.298, 0.439, 22.473], [8.731, 9.229, 18.809], [1.742, 4.071, 18.634], [7.05, 1.585, 22.057], [5.351, 6.684, 18.726], [8.802, 9.498, 20.948], [5.241, 1.465, 18.431], [8.809, 5.692, 22.479], [3.56, 2.835, 20.469], [1.638, 0.397, 15.157], [3.558, 5.361, 20.665], [1.994, -0.025, 17.181], [7.101, 8.063, 14.214], [3.192, 1.64, 13.556], [7.224, 4.384, 17.191], [8.794, 2.882, 22.433], [7.048, 2.832, 20.472], [1.804, 9.503, 20.942], [0.098, 9.889, 17.29], [0.052, 5.36, 20.664], [3.592, 7.887, 18.333], [1.911, 9.196, 18.834], [-0.018, 2.827, 18.394], [3.604, 9.274, 16.869], [0.25, 4.966, 12.761], [6.576, 6.798, 16.472], [2.04, 5.306, 16.964], [5.264, 3.961, 18.829], [0.05, 8.085, 20.465], [7.058, 6.839, 22.057], [0.06, 1.632, 14.784], [7.06, 8.083, 20.467], [7.375, 6.919, 15.176], [9.226, 0.192, 15.097], [7.04, 1.424, 16.748], [9.303, 8.718, 14.204], [2.744, 3.076, 13.896], [7.468, 10.144, 12.872], [8.823, 1.539, 18.67], [8.758, 6.233, 14.81], [-0.24, 7.658, 16.257], [3.663, 1.288, 16.403], [9.832, 2.484, 13.158], [1.192, 4.687, 13.992], [2.65, 0.688, 12.472], [0.639, 6.894, 11.445], [3.082, 1.004, 14.971], [8.664, 5.161, 17.795]]}, "run_times": ["melt and quench of 2 cells with the learned potential PET-MAD, 64 runs (160 atoms): 3,147 to 11,234 s each on 4 vCPUs (AMD EPYC, Intel Xeon).", "r²SCAN relaxation, 128 runs (160 atoms): 100 to 1,109 s each on 16 vCPUs (AMD EPYC, Intel Xeon).", "HSE06 single point, 4 runs (160 atoms): 388 to 697 s each on 16 vCPUs (AMD EPYC, Intel Xeon)."]}